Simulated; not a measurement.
{"formula": "KBaYSi2O7", "space_group": "P2_1/c", "property": "point defect", "of": {"defect": "Y vacancy"}, "method": {"name": "r²SCAN supercell at one k-point, searched from several starting structures in PBEsol, corrected for its size, and set against HSE06's band edges", "program": "VASP 6.6.1, with our DFT code for the band edges and the permittivity, and pydefect 0.10.1 for the correction"}, "notes": ["Charges from +3 to −3 were calculated, in a supercell of 96 atoms whose images lie 11.3 Å apart. There, at one mean-value k-point, away from Γ, VASP relaxed 71 defect structures with PBEsol, and then, with r²SCAN, the best at each charge that the defect held. A relaxation stops, often at its first step in the second functional, once it is predicted to gain under 4 meV more in the first or 8 meV in the second, and that gain is counted. One that runs out of steps may have up to 50 meV left. The size correction (after Kumagai and Oba) uses a static permittivity of 9.0 to 11.9 by axis.", "Only the nearest neighbours are listed, so longer bonds may be left out.", "The remaining notes are on the crystal's structure and ground state.", "The gap in r²SCAN is typically 20 to 30% too narrow, by our tests."], "caution": "Some of these results are doubtful; see the notes after them.", "structure": {"cell": {"a": 9.78, "b": 5.729, "c": 14.237, "beta": 117.01}, "sites": [["K", "4e", 0.0041, 0.2347, 0.1351], ["Ba", "4e", 0.4648, 0.2309, 0.328], ["Y", "4e", 0.2612, 0.2406, 0.5218], ["Si", "4e", 0.171, 0.7447, 0.1464], ["Si", "4e", 0.3265, 0.7287, 0.3786], ["O", "4e", 0.0088, 0.2404, 0.4361], ["O", "4e", 0.1777, 0.7029, 0.7638], ["O", "4e", 0.2577, 0.0013, 0.6513], ["O", "4e", 0.2639, 0.5395, 0.6271], ["O", "4e", 0.2998, 0.0347, 0.9083], ["O", "4e", 0.3239, 0.5807, 0.9612], ["O", "4e", 0.4798, 0.7431, 0.3613]], "relaxed_in": "r²SCAN", "starting_structure": "a measured one from the Crystallography Open Database"}, "values": {"stable_charges": null, "transition_levels": null, "formation_energy_with_fermi_level_at_valence_band_top_eV": null, "formation_energy_with_fermi_level_in_mid_gap_eV": null}, "ground_state": {"method": "r²SCAN", "program": "our DFT code", "energy_above_hull_meV_per_atom": 0, "magnetic_order": "none"}, "notes_on_the_results": {"notes": ["The band edges are HSE06's, by our DFT code, 6.5 eV apart. Aligned by the mean electrostatic potential, HSE06's valence-band top lies 0.79 eV below r²SCAN's, and its conduction-band bottom 0.22 eV above r²SCAN's, whose gap is 5.47 eV with the supercell's settings. Unless it is said below, a deep level stays put while those edges move, so its depth changes by that edge's shift.", "The defect's levels aren't settled, since at a charge of +1 and 0 a run didn't finish or didn't settle.", "The study goes on without counting those runs of the defect, so none of the numbers below is settled. As the Fermi level rises through the gap, the defect's charge goes from +3 to +1, then −2, then −3. (+3/+1) isn't settled: at a charge of +2, its electron might trap itself in so polar a crystal, and no distortion that would trap it was calculated. Whatever that state's energy, the charges +3 and +1 cross 0.03 eV above the valence-band top and 6.46 eV below the conduction-band bottom. The charge of +1 may not be stable at all, since the state at a charge of +2 may lie lower. (+1/−2) isn't settled: at a charge of −1, a further hole may well be held like the one before it, but this method can't show by how much. The charge of +1 may not be stable at all, since the state at a charge of −1 may lie lower. (−2/−3) lies 2.85 eV above the valence-band top and 3.64 eV below the conduction-band bottom: its hole traps itself on a single O (one with 3 K and 1 Si neighbours). That comes from the closed shell's own orbital, counted from the band edge, which avoids the self-interaction that spreads such a carrier. This level moves with that edge, so HSE06's shift is no part of its depth.", "At a charge of −3, its 6 nearest O (at first 2.20 to 2.32 Å away) move about 0.25 Å outwards. At a charge of +1, one O atom nearby moves 2.3 Å, and then has 2 O at 1.46 Å. At a charge of +3, one O atom nearby moves 2.4 Å, into the empty site, and then has 2 O at 1.37 to 1.44 Å, while one other O atom moves 1.6 Å, and 4 atoms have between them formed 3 O–O bonds of 1.37 to 1.49 Å. At a charge of −2 the defect has the trapped hole. 81% of its orbital is on one O, with 10% on another O nearby. The first O's bond to Si, of 1.57 Å, lengthens by 0.08 Å, and its 3 bonds to K, of 2.56 to 2.60 Å, lengthen by between 0.15 and 0.40 Å. The O moves 0.20 Å relative to those neighbours.", "Formation energy, not settled: 2.54 eV with the Fermi level in mid-gap (5.43 eV at the valence-band top and −7.19 eV at the conduction-band bottom), under the conditions of growth that favour the defect most, with a chemical potential, counted from the element at 0 K, of −8.83 eV for Y, in equilibrium with O₂ gas at 1000 K and 1 bar, solid K₃YSi₂O₇ (structure by analogy), solid BaSiO₃ from the Materials Project and solid K₂Ba₅Si₁₂O₃₀ from the Materials Project. Under the conditions that favour it least, it costs 6.70 eV more. Where the energy is below zero, the defect would form until it had moved the Fermi level.", "At a charge of −2 the defect can capture an electron from the conduction-band bottom, which frees 3.64 eV. Its luminescence isn't settled, since its levels aren't, so these numbers are only for information. The atoms then move, by 4.0 amu^½ Å in mass-weighted distance, and give 1.36 eV to phonons, so the emission peaks at 2.27 eV. Of that relaxation, 0.36 eV is the correction for the cell's size, mostly for the ions' polarisation beyond it. The motion and its forces are only those within the cell. By the forces that set off that motion, the phonons' mean energy is 77 meV, and so the Huang–Rhys factor is 18. That makes the band 0.77 eV wide at half its height in the cold, and 0.80 eV at 300 K. The two states' parabolas cross 0.95 eV up, which is the classical barrier to capture without light. Any error in HSE06's gap passes into these energies.", "At a charge of +1, 0 and −1 at least one starting structure didn't settle, or rearranged the whole cell, and is left out. At a charge of −1 or above, the vacancy's holes can bond the anions around it in many ways. So further starting structures brought those anions together, or moved one towards the empty site. The most promising new structures, if any, were also relaxed in r²SCAN, and count where it finds them clearly lower. A still lower one isn't ruled out.", "These further numbers aren't settled. States at a charge of +2 and −1 aren't counted, since this method can't put a further, loosely held hole on the same footing as the trapped first one. If they are counted, then by r²SCAN's own states, at +3, +2, +1, 0, −1, −2 and −3, without the trapped one, (+3/+2) lies 0.71 eV inside the valence band, (+2/+1) lies 0.76 eV above the valence-band top, the metastable (−1/−2) lies 1.46 eV above the valence-band top and (+1/−2) lies 1.62 eV above the valence-band top."], "on_the_method": {"known_error": "This sort of defect wasn't checked systematically, but donors' levels deeper than 0.1 eV were 0.4 eV from measured ones on average, and anion vacancies' 0.6 eV; formation energies were 0.5 eV off for Schottky and Frenkel pairs, nearly all in halides, and a like calculation of neutral oxygen vacancies was 0.8 eV off."}}, "run_times": {"this_property": ["Our DFT code, r²SCAN single point (48 atoms, 18 k-points): 10 s on 16 vCPUs (AMD EPYC).", "Our DFT code, HSE06 single point (48 atoms, 8 k-points): 2.5 min on 32 vCPUs (AMD EPYC).", "Our DFT code, r²SCAN single point with band energies (48 atoms, 30 k-points, bands at 4 k-points): 16 s on 16 vCPUs (AMD EPYC).", "Our DFT code, r²SCAN DFPT Γ-point phonons, permittivity and Born charges with their ground state (48 atoms, 18 k-points, further k-points of its own for the field's response): 2.6 min on 16 vCPUs (AMD EPYC).", "pydefect, finite-size charge corrections, 82 runs: 2 to 5 s each on 4 vCPUs, summing to 3.2 min.", "Its runs, timed or not, include those on the perfect crystal, and any on an element, but not those behind its hull of competing phases."]}}